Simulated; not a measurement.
{"material": "amorphous SiO₂/largely crystalline HfO₂ with an oxide layer of 50% Sr and 50% Zr, at 10.9×10¹⁴ cations/cm²", "family": "thinner and thicker dipole layers between amorphous silica and largely crystalline hafnia", "design": {"dopant": "Zr", "codopant": "Sr", "share": 50, "cations": 12}, "added_cations_1e14_per_cm2": {"Sr": 5.44, "Zr": 5.44}, "method": "Learned potentials made this structure. NEP89 quenched the two films, and PET-MAD relaxed them, and then, with every mass set to 25 u, melted the middle of the stack at 5000 K, held it at 3200 K for 4.5 ps, cooled it to 1400 K in 9 ps and then to 100 K, and relaxed it. r²SCAN at 500 eV (PAW, Γ point, dipole correction) then relaxed it for up to 12 steps, towards 0.12 eV/Å. Atoms tagged 0 stayed where the potentials put them, and those tagged 2 moved as one body. The undoped stacks' and crystalline oxides' values were calculated beforehand in the DFT code, with the same PAW files. A threshold shift is the vacuum step of a blank, which is the same stack with a layer of HfO₂, less this stack's. The blank's layer has as many cations as this one. What HSE06 adds to the blank is taken from a blank with eight. No cell was tested for whether bonds still join the silica to the hafnia.", "check_against_measurements": "At this dose the method failed its check. With La, Al and Y, mean shifts from the blank were 0.37 V off, where predicting no shift gives 0.29, though the three came out in the measured order. From the stack with no layer, which wasn't the check's zero, they were 0.20 V off. The measured values were interpolated or scaled from other doses, and the other elements and quantities are unchecked at this one. Measured with Sr alone, in other stacks: the most negative of five caps of unknown dose (Kirsch et al., Applied Physics Letters, 2008), whose shifts were 0.25 to 0.6 V in size (Sivasubramani et al., VLSI Symposium 2007). No measured shift was compared for Zr.", "limits": "There is no silicon channel, gate metal or fixed charge, and the layer was put at the interface by hand. The potentials have no explicit long-range electrostatics. PET-MAD's energies favour large dipoles more than r²SCAN's do, so it probably exaggerates differences between layers. The slab's free faces can set its gap. The melt's height is fixed by an assumed volume for each oxide, which the added thickness mostly repeats.", "note": "This is one small glass. Its step scatters from glass to glass by 0.6 to 1.2 V, depending on the layer, so only the mean of many is a prediction. A state's shares are as the DFT code divides it among the atoms, and another division would give other shares.", "zero_of_the_shifts": "The blank only adds HfO₂ to HfO₂, which should shift nothing, yet its vacuum step lies 0.41 ± 0.05 V from that of the stack with no layer, for an unknown cause. So the zero of these shifts is unsure by about that much, and those from the blank were mostly more negative than the measured ones.", "threshold_shift_of_all_cells_V": {"mean": -0.906, "standard_error": 0.074, "cells": 127, "mean_from_the_stack_with_no_layer": -0.501}, "r2SCAN": {"vacuum_step_hafnia_less_silica_eV": -1.305, "slab_gap_eV": 4.013, "highest_filled_state_shares": {"O": 0.94, "Si": 0.0, "Hf": 0.05, "Sr": 0.0, "Zr": 0.01}, "lowest_empty_state_shares": {"O": 0.42, "Si": 0.0, "Hf": 0.58, "Sr": 0.0, "Zr": 0.0}, "threshold_shift_V": 0.159, "largest_force_left_eV_per_angstrom": 0.215, "dopants": {"Sr": {"effective_coordination_number": 5.18, "oxygen_bond_angstrom": 2.506, "share_of_its_oxygens_on_Si": 0.55, "share_of_its_oxygens_on_Hf": 0.52}, "Zr": {"effective_coordination_number": 4.91, "oxygen_bond_angstrom": 2.05, "share_of_its_oxygens_on_Si": 0.33, "share_of_its_oxygens_on_Hf": 0.54}}, "Si_O_Si_bridges": 41, "oxygens_on_one_Si": 14, "O_O_bonds": 0}, "structure_from_the_learned_potentials": {"cell_angstrom": [10.5, 10.5, 30.0], "elements": "O Si Si O O Si Si O O Si O O Si O O O O O Si O O O O O O O O O Si O O Si O O O Si Si O O O Si O O O Si O O Si O O Si Si Si O Si O O O O Si O O Si Si Si O Si Si O O O O O O Hf O Hf Hf O O O O Hf Hf O Hf O O O O O O Hf Hf O O Hf Hf O O Hf O O Hf Hf O O O O Hf Hf O O Hf O O Hf O O O O O Hf O O Hf O Hf O Hf O O O O Hf O O O Hf O O O O Hf O Sr O O O O O Zr O O O O Sr O Zr Zr Zr O Sr O O Zr Sr Zr Sr O O O O Sr", "tags": "011101000001011010001111010101010000000011110111101000111001010111011001112211222121221112221211221122122221111211211122121212111222221211221121111111111111111111111111111111", "positions_angstrom": [[0.079, 10.281, 7.501], [7.042, 5.847, 14.543], [6.053, 6.301, 10.149], [1.254, 3.514, 9.651], [1.404, 2.57, 7.298], [6.657, 3.517, 8.909], [5.028, 10.358, 6.866], [2.867, 2.865, 5.187], [10.083, 4.404, 7.521], [9.795, 4.608, 5.91], [2.537, 8.238, 8.27], [5.753, 2.206, 9.542], [1.362, 2.436, 5.676], [9.063, 8.563, 11.48], [4.468, 10.465, 10.702], [9.0, 10.304, 5.342], [7.536, 6.972, 10.018], [5.268, 10.115, 8.445], [1.043, 3.939, 8.097], [8.203, 4.44, 5.558], [8.644, 9.089, 8.883], [5.681, 5.722, 11.597], [3.33, 1.852, 9.343], [0.726, 8.984, 10.041], [4.459, 1.349, 6.562], [0.249, 10.229, 12.605], [0.972, 0.906, 5.286], [5.044, 7.644, 9.955], [0.024, 10.211, 5.864], [10.221, 5.462, 14.671], [4.045, 9.175, 6.333], [4.711, 0.939, 9.429], [6.815, 3.069, 7.342], [0.403, 8.743, 5.343], [2.076, 5.134, 7.703], [9.358, 0.05, 8.554], [3.682, 5.298, 7.924], [0.218, 3.483, 5.149], [10.279, 6.094, 5.46], [7.656, 1.917, 5.223], [1.456, 6.367, 11.63], [1.331, 6.526, 10.008], [7.609, 4.514, 13.799], [2.081, 1.533, 13.697], [0.621, 7.326, 6.083], [5.992, 5.089, 8.988], [6.798, 7.232, 13.734], [5.229, 9.013, 10.876], [6.805, 9.418, 10.798], [2.228, 7.192, 5.872], [0.116, 9.01, 11.578], [4.264, 2.882, 6.033], [7.805, 0.562, 6.088], [8.265, 0.832, 7.633], [2.867, 3.271, 10.029], [3.596, 4.659, 9.553], [7.787, 3.58, 10.012], [6.435, 10.212, 6.083], [4.238, 3.925, 7.291], [0.252, 4.428, 13.578], [4.31, 6.599, 7.171], [4.216, 3.249, 13.798], [3.308, 7.849, 6.881], [2.738, 2.915, 13.269], [1.138, 7.81, 8.977], [9.727, 0.808, 9.869], [7.058, 3.302, 5.771], [8.029, 8.501, 10.238], [0.854, 7.734, 12.322], [5.545, 3.432, 5.154], [0.199, 7.421, 7.667], [2.911, 3.084, 11.631], [9.842, 7.094, 21.265], [0.695, 4.177, 17.314], [4.323, 3.758, 23.325], [0.441, 3.76, 24.8], [6.702, 8.814, 20.726], [3.42, 8.921, 19.838], [5.738, 5.512, 22.842], [3.208, 5.507, 23.037], [2.882, 0.256, 24.848], [1.73, 10.118, 19.747], [6.986, 2.006, 24.426], [1.47, 6.046, 21.05], [8.46, 5.508, 23.037], [6.987, 9.006, 24.426], [5.436, 8.884, 19.245], [0.138, 2.274, 19.498], [6.975, 6.555, 20.628], [8.132, 7.256, 24.849], [5.692, 3.76, 24.797], [5.735, 2.01, 22.84], [4.697, 6.871, 13.237], [1.738, 9.005, 24.427], [9.16, 0.899, 14.961], [9.43, 3.826, 21.252], [1.737, 5.506, 24.428], [4.324, 7.258, 23.326], [7.752, 6.178, 15.967], [3.627, 2.13, 16.278], [1.737, 2.007, 24.425], [0.441, 0.26, 24.799], [2.966, 5.383, 19.857], [9.574, 3.757, 23.326], [9.573, 7.259, 23.326], [0.44, 7.262, 24.802], [0.486, 2.011, 22.842], [8.824, 3.489, 16.451], [4.223, 0.341, 21.1], [7.012, 3.543, 18.106], [5.128, 5.47, 20.457], [3.21, 9.006, 23.037], [9.822, 0.323, 21.218], [8.753, 5.553, 20.394], [8.132, 0.256, 24.848], [8.374, 1.969, 18.466], [10.249, 2.432, 17.592], [2.779, 7.748, 18.237], [2.882, 7.254, 24.85], [3.209, 2.009, 23.036], [4.492, 3.635, 21.211], [8.459, 9.008, 23.037], [1.959, 5.758, 18.01], [2.883, 3.756, 24.851], [4.401, 7.318, 21.146], [9.573, 0.258, 23.324], [3.295, 5.27, 16.65], [5.611, 1.856, 20.67], [8.43, 8.808, 20.005], [4.322, 0.258, 23.325], [5.69, 0.262, 24.798], [0.488, 5.512, 22.843], [8.459, 2.009, 23.036], [5.69, 7.261, 24.801], [10.424, 9.037, 20.377], [0.487, 9.011, 22.842], [1.788, 7.9, 20.782], [8.456, 5.063, 18.486], [6.988, 5.506, 24.427], [5.738, 9.01, 22.843], [10.402, 9.014, 18.392], [5.61, 4.986, 18.591], [8.133, 3.756, 24.85], [8.81, 1.957, 20.445], [5.823, 10.048, 16.019], [1.635, 7.131, 14.714], [5.527, 1.986, 18.663], [1.2, 9.347, 15.421], [0.349, 5.622, 19.539], [7.104, 3.352, 20.297], [9.905, 3.057, 13.458], [4.412, 3.849, 15.756], [6.247, 3.032, 16.238], [5.44, 5.461, 14.771], [3.467, 10.158, 17.927], [3.892, 7.662, 14.785], [9.732, 2.756, 10.966], [0.428, 5.136, 12.08], [4.844, 0.822, 17.091], [8.099, 2.624, 14.615], [1.455, 9.62, 17.456], [4.909, 8.68, 12.41], [5.065, 7.709, 16.855], [1.809, 4.087, 13.948], [0.581, 6.776, 16.919], [0.558, 0.485, 14.503], [6.905, 9.771, 13.833], [9.568, 5.489, 16.669], [1.966, 1.702, 20.823], [7.113, 0.554, 20.816], [0.822, 1.003, 16.753], [6.968, 1.69, 13.379], [2.884, 6.239, 12.36], [5.979, 3.373, 12.029]]}, "structure_after_r2SCAN": {"cell_angstrom": [10.5, 10.5, 30.0], "elements": "O Si Si O O Si Si O O Si O O Si O O O O O Si O O O O O O O O O Si O O Si O O O Si Si O O O Si O O O Si O O Si O O Si Si Si O Si O O O O Si O O Si Si Si O Si Si O O O O O O Hf O Hf Hf O O O O Hf Hf O Hf O O O O O O Hf Hf O O Hf Hf O O Hf O O Hf Hf O O O O Hf Hf O O Hf O O Hf O O O O O Hf O O Hf O Hf O Hf O O O O Hf O O O Hf O O O O Hf O Sr O O O O O Zr O O O O Sr O Zr Zr Zr O Sr O O Zr Sr Zr Sr O O O O Sr", "tags": "011101000001011010001111010101010000000011110111101000111001010111011001112211222121221112221211221122122221111211211122121212111222221211221121111111111111111111111111111111", "positions_angstrom": [[0.079, 10.281, 7.501], [7.421, 5.706, 14.44], [6.17, 6.229, 10.143], [1.339, 3.49, 9.634], [1.404, 2.57, 7.298], [6.732, 3.474, 8.913], [5.028, 10.358, 6.866], [2.867, 2.865, 5.187], [10.083, 4.404, 7.521], [9.795, 4.608, 5.91], [2.537, 8.238, 8.27], [5.834, 2.159, 9.574], [1.362, 2.436, 5.676], [9.117, 8.573, 11.507], [4.537, 10.398, 10.726], [9.0, 10.304, 5.342], [7.641, 6.937, 10.034], [5.268, 10.115, 8.445], [1.043, 3.939, 8.097], [8.203, 4.44, 5.558], [8.691, 9.065, 8.866], [5.847, 5.565, 11.564], [3.404, 1.822, 9.305], [0.754, 8.945, 10.065], [4.459, 1.349, 6.562], [0.365, 10.127, 12.694], [0.972, 0.906, 5.286], [5.143, 7.568, 9.983], [0.024, 10.211, 5.864], [10.579, 5.345, 14.603], [4.045, 9.175, 6.333], [4.766, 0.904, 9.461], [6.815, 3.069, 7.342], [0.403, 8.743, 5.343], [2.076, 5.134, 7.703], [9.358, 0.05, 8.554], [3.682, 5.298, 7.924], [0.218, 3.483, 5.149], [10.279, 6.094, 5.46], [7.656, 1.917, 5.223], [1.639, 6.324, 11.585], [1.424, 6.504, 9.976], [8.013, 4.375, 13.7], [2.485, 1.378, 13.54], [0.621, 7.326, 6.083], [6.103, 5.047, 8.974], [7.1, 7.07, 13.612], [5.315, 8.948, 10.894], [6.88, 9.397, 10.764], [2.228, 7.192, 5.872], [0.2, 8.945, 11.623], [4.264, 2.882, 6.033], [7.805, 0.562, 6.088], [8.265, 0.832, 7.633], [2.966, 3.262, 9.976], [3.658, 4.684, 9.528], [7.906, 3.519, 9.971], [6.435, 10.212, 6.083], [4.238, 3.925, 7.291], [0.619, 4.306, 13.528], [4.31, 6.599, 7.171], [4.576, 3.095, 13.649], [3.308, 7.849, 6.881], [3.075, 2.807, 13.169], [1.152, 7.792, 8.977], [9.729, 0.773, 9.884], [7.058, 3.302, 5.771], [8.112, 8.473, 10.23], [0.924, 7.628, 12.299], [5.545, 3.432, 5.154], [0.199, 7.421, 7.667], [3.104, 3.063, 11.556], [10.443, 6.874, 21.114], [1.075, 3.994, 17.131], [4.929, 3.512, 23.159], [1.048, 3.515, 24.633], [7.337, 8.606, 20.566], [4.032, 8.676, 19.686], [6.345, 5.267, 22.676], [3.815, 5.262, 22.871], [3.489, 0.011, 24.682], [2.37, 9.915, 19.581], [7.593, 1.761, 24.259], [2.082, 5.838, 20.906], [9.066, 5.262, 22.871], [7.594, 8.761, 24.26], [6.06, 8.587, 19.102], [0.668, 1.959, 19.205], [7.545, 6.327, 20.533], [8.738, 7.011, 24.683], [6.298, 3.515, 24.631], [6.342, 1.765, 22.674], [4.974, 6.713, 13.215], [2.344, 8.76, 24.261], [9.86, 1.161, 15.398], [10.046, 3.567, 21.081], [2.344, 5.261, 24.262], [4.931, 7.012, 23.16], [8.145, 6.075, 15.845], [4.213, 1.782, 16.048], [2.344, 1.761, 24.259], [1.048, 0.015, 24.633], [3.523, 5.13, 19.703], [10.181, 3.512, 23.159], [10.18, 7.014, 23.16], [1.047, 7.017, 24.635], [1.093, 1.766, 22.676], [9.157, 3.468, 16.423], [4.835, 0.102, 20.935], [7.556, 3.364, 17.984], [5.698, 5.244, 20.313], [3.816, 8.761, 22.871], [10.424, 0.088, 21.042], [9.325, 5.335, 20.312], [8.739, 0.011, 24.682], [8.87, 1.75, 18.281], [10.684, 2.19, 17.287], [3.357, 7.509, 18.096], [3.489, 7.009, 24.684], [3.815, 1.764, 22.87], [5.076, 3.392, 21.047], [9.066, 8.763, 22.871], [2.446, 5.544, 17.876], [3.49, 3.511, 24.685], [4.934, 7.059, 20.995], [10.18, 0.013, 23.158], [3.771, 4.865, 16.606], [6.207, 1.622, 20.512], [9.042, 8.534, 19.806], [4.929, 0.013, 23.158], [6.297, 0.016, 24.632], [1.095, 5.267, 22.677], [9.066, 1.763, 22.869], [6.297, 7.015, 24.635], [11.025, 8.824, 20.191], [1.094, 8.765, 22.675], [2.362, 7.69, 20.598], [8.943, 4.965, 18.417], [7.594, 5.261, 24.261], [6.344, 8.765, 22.676], [11.014, 8.92, 18.217], [6.155, 4.799, 18.443], [8.74, 3.511, 24.684], [9.42, 1.72, 20.237], [6.432, 9.799, 15.827], [1.935, 7.05, 14.612], [6.066, 1.796, 18.514], [1.673, 9.242, 15.318], [0.93, 5.385, 19.417], [7.694, 3.128, 20.141], [10.294, 2.93, 13.408], [4.893, 3.576, 15.637], [6.752, 2.757, 16.084], [5.839, 5.253, 14.676], [4.155, 9.917, 17.798], [4.226, 7.387, 14.828], [9.858, 2.705, 10.982], [0.734, 5.014, 12.033], [5.497, 0.596, 16.914], [8.512, 2.54, 14.613], [2.112, 9.522, 17.347], [5.115, 8.572, 12.438], [5.692, 7.459, 16.758], [2.174, 3.956, 13.908], [1.075, 6.597, 16.828], [1.044, 0.409, 14.522], [7.281, 9.564, 13.575], [9.991, 5.386, 16.626], [2.551, 1.536, 20.582], [7.712, 0.312, 20.634], [1.586, 0.894, 16.65], [7.597, 1.506, 13.267], [3.086, 6.283, 12.295], [6.38, 3.226, 12.021]]}, "run_times": ["melt and quench of 2 cells with the learned potential PET-MAD, 64 runs (174 atoms): 2,868 to 5,263 s each on 4 vCPUs (AMD EPYC, Intel Xeon).", "r²SCAN relaxation, 127 runs (174 atoms): 126 to 1,047 s each on 16 vCPUs (AMD EPYC, Intel Xeon).", "HSE06 single point, 4 runs (174 atoms): 421 to 773 s each on 16 vCPUs (AMD EPYC)."]}